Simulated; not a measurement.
{"formula": "Cu3Mn(SeO3)4", "space_group": "P-1", "property": "magnetic ground state among collinear orders", "method": {"name": "r²SCAN+U (U = 1.7 eV on Mn)", "program": "dft", "known_error": "On oxides and halides with a U in our tests, it told rightly whether a magnet has a net moment or is an antiferromagnet in 158 of 184, missed measured ordered moments by 0.3 μB on average, and gave an order to 10 of 11 that really have none. Its competing phases and elements may have used any of our builds. Put on one zero, their energies agreed within 0.13 meV per atom in nine of ten, but about one magnetic run in fifty ended in another state."}, "notes": ["The moments are spins alone, and a site's is that within a sphere whose radius is about 0.4 of its atom's shortest bond.", "A label such as Cu1 counts that element's sites, in the structure's order.", "r²SCAN binds monovalent Cu in oxides too weakly against divalent Cu and the metal, by about 0.1 eV for each Cu atom in our test against measurement. So it makes Cu₂O unstable against CuO and Cu, though the real one is stable."], "caution": "Some of these results are doubtful; see the notes after them.", "values": {"magnetic_order": "ferrimagnetic", "kind_of_order_is_decided_in_this_method": true, "net_moment_μB_per_formula_unit": 2.0, "magnetisation_T": 0.098, "site_moments_μB": {"Cu1": -0.65, "Cu2": -0.67, "Cu3": -0.66, "Mn": 4.1, "O1": -0.06, "O2": -0.05, "O3": -0.12, "O4": -0.05, "O6": -0.07}, "list_of_orders": [{"order": "the ground state's order (spins opposed in none of the Cu1–Cu2 pairs at 3.71 Å, all of the Cu3–Mn pairs at 3.71 Å, none of the Cu1–Cu3 pairs at 3.97 Å, none at 4.08 Å and none of the Cu1–Cu1 pairs at 5.30 Å)", "energy_meV_per_magnetic_atom": -11.9}, {"order": "spins opposed in none of the Cu1–Cu2 pairs at 3.71 Å, all of the Cu3–Mn pairs at 3.71 Å, none of the Cu1–Cu3 pairs at 3.97 Å, all at 4.08 Å and all of the Cu1–Cu1 pairs at 5.30 Å", "energy_meV_per_magnetic_atom": -7.8}, {"order": "spins opposed in half of the Cu1–Cu2 pairs at 3.71 Å, half of the Cu3–Mn pairs at 3.71 Å, none of the Cu1–Cu3 pairs at 3.97 Å, none at 4.08 Å and none of the Cu1–Cu1 pairs at 5.30 Å", "energy_meV_per_magnetic_atom": -6.7}, {"order": "parallel spins", "energy_meV_per_magnetic_atom": 0}]}, "structure": {"cell": {"a": 5.282, "b": 6.053, "c": 7.421, "alpha": 90.17, "beta": 91.37, "gamma": 91.6}, "sites": [["Cu", "1a", 0, 0, 0], ["Cu", "1b", 0, 0, 0.5], ["Cu", "1e", 0.5, 0.5, 0], ["Mn", "1h", 0.5, 0.5, 0.5], ["Se", "2i", 0.0053, 0.4568, 0.2429], ["Se", "2i", 0.4964, 0.0379, 0.7542], ["O", "2i", 0.0975, 0.2945, 0.0686], ["O", "2i", 0.1069, 0.3024, 0.4251], ["O", "2i", 0.1651, 0.0681, 0.7462], ["O", "2i", 0.3217, 0.5715, 0.7586], ["O", "2i", 0.3968, 0.8073, 0.4204], ["O", "2i", 0.4099, 0.7942, 0.0698]], "relaxed_in": "r²SCAN+U (U = 1.7 eV on Mn)", "starting_structure": "a calculated one from the Materials Project"}, "ground_state": {"method": "r²SCAN+U", "program": "dft", "energy_above_hull_meV_per_atom": 26}, "notes_on_the_results": {"notes": ["By their coarse meshes of k-points, the list's energies can be several meV off.", "Spins are opposed in all of the Cu3–Mn pairs at 3.71 Å and in none of the Cu1–Cu3 pairs at 3.96 Å.", "This is the lowest state found from 16 collinear starts. The list's distances and energies, per Cu or Mn atom, are from rougher runs with fewer k-points, on the structure relaxed from parallel spins. With the two compared states relaxed and with the full k-points, this state lies 13.0 meV per Cu or Mn atom below parallel spins. The list leaves out further states, from −6.7 up.", "The electrons with a U may settle in several states, and this is the lowest that a search found in this cell.", "The crystal has moments on Cu, which has no U, and in our tests on such compounds the gap in r²SCAN+U was typically a third of HSE06's."]}}